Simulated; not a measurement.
{"material": "amorphous SiO₂/largely crystalline HfO₂ with an oxide layer of 75% Tb and 25% Y", "family": "dipole layers between amorphous silica and largely crystalline hafnia", "design": {"dopant": "Tb", "codopant": "Y", "share": 25}, "added_cations_1e14_per_cm2": {"Tb": 5.44, "Y": 1.81}, "method": "Learned potentials made this structure. NEP89 quenched the two films, and PET-MAD relaxed them, and then, with every mass set to 25 u, melted the middle of the stack at 5000 K, held it at 3200 K for 4.5 ps, cooled it to 1400 K in 9 ps and then to 100 K, and relaxed it. r²SCAN in our DFT code at 500 eV (PAW, Γ point, dipole correction) then relaxed it for up to 12 steps, towards 0.12 eV/Å. Atoms tagged 0 stayed where the potentials put them, and those tagged 2 moved as one body. The undoped stacks' and crystalline oxides' values were calculated beforehand in our DFT code, with the same PAW files. A threshold shift is the vacuum step of a blank, which is the same stack with a layer of HfO₂, less this stack's. The learned potential is poor for open 4f shells, so it melted Y in place of Tb, and only the DFT relaxation tells the two apart. There Tb is trivalent, with its 4f electrons held in the core, so their levels are left out of the gap.", "check_against_measurements": "This method missed its check: for six elements, differences between mean shifts were 0.32 V off, where 0.25 was allowed and predicting no change gives 0.44. That supports a large change's direction, and not its size. The other quantities are unchecked. No measured shift was compared for Tb. Measured with Y alone, in other stacks: −0.14 V for 0.1 nm of its oxide, and −0.22 V for 0.7 nm (Zheng et al., IEEE Transactions on Electron Devices, 2022).", "limits": "There is no silicon channel, gate metal or fixed charge, and the layer was put at the interface by hand. The potentials have no explicit long-range electrostatics. PET-MAD's energies favour large dipoles more than r²SCAN's do, so it probably exaggerates differences between layers. The slab's free faces can set its gap. The melt's height is fixed by an assumed volume for each oxide, which the added thickness mostly repeats.", "note": "This is one small glass. Its step scatters from glass to glass by 0.6 to 1.2 V, depending on the layer, so only the mean of many is a prediction. A state's shares are as our DFT code divides it among the atoms, and another division would give other shares.", "caution": "Some of these results are doubtful; see the notes after them.", "zero_of_the_shifts": "The blank only adds HfO₂ to HfO₂, which should shift nothing, yet its vacuum step lies 0.26 ± 0.05 V from that of the stack with no layer, for an unknown cause. So the zero of these shifts is unsure by about that much, and those from the blank were mostly more negative than the measured ones.", "threshold_shift_of_all_cells_V": {"mean": -0.45, "standard_error": 0.07, "cells": 126, "mean_from_the_stack_with_no_layer": -0.193}, "r2SCAN": {"vacuum_step_hafnia_less_silica_eV": -2.33, "slab_gap_eV": 3.525, "highest_filled_state_shares": {"Si": 0.03, "O": 0.95, "Hf": 0.0, "Y": 0.01, "Tb": 0.01}, "lowest_empty_state_shares": {"Si": 0.0, "O": 0.4, "Hf": 0.6, "Y": 0.0, "Tb": 0.0}, "threshold_shift_V": 0.308, "largest_force_left_eV_per_angstrom": 0.427, "dopants": {"Tb": {"effective_coordination_number": 4.86, "oxygen_bond_angstrom": 2.273, "share_of_its_oxygens_on_Si": 0.55, "share_of_its_oxygens_on_Hf": 0.59}, "Y": {"effective_coordination_number": 5.77, "oxygen_bond_angstrom": 2.275, "share_of_its_oxygens_on_Si": 0.62, "share_of_its_oxygens_on_Hf": 0.46}}, "Si_O_Si_bridges": 38, "oxygens_on_one_Si": 20, "O_O_bonds": 0}, "structure_from_the_learned_potentials": {"cell_angstrom": [10.5, 10.5, 29.0], "elements": "Si O Si O Si O Si Si O O O Si O Si O O O Si O O O O Si O Si O O O O Si O O O O O O Si Si Si Si Si O O O O O Si O O O O O O O O O Si O O O Si Si O O O Si O Si O O Si Si O O Hf Hf O O Hf O Hf O O O O Hf Hf O Hf O Hf O O Hf O O O O O Hf O Hf O O O O Hf O O O O Hf O O Hf O O Hf Hf O O Hf O Hf Hf O Hf O O O Hf O O O Hf O O O O O O Hf Hf O Y O O O O O Tb O O O Tb O Tb Y Tb O O Tb O Tb", "tags": "01010000111111011111110110011001001011101000011110000010000101001101001012122112212112211222111221112121111122121111221112221212122122122212122211111111111111111111", "positions_angstrom": [[3.743, 9.258, 7.234], [5.139, 10.467, 9.75], [0.996, 9.025, 6.393], [3.584, 8.822, 11.27], [5.669, 6.847, 7.4], [3.729, 0.395, 7.448], [1.188, 6.043, 6.073], [9.689, 3.949, 5.842], [0.159, 0.806, 12.647], [0.024, 6.41, 18.473], [7.77, 7.192, 11.021], [8.717, 1.392, 9.31], [0.453, 9.609, 10.609], [1.261, 5.831, 10.739], [6.398, 7.084, 8.825], [8.054, 6.32, 13.547], [5.696, 6.206, 12.275], [0.643, 4.425, 13.208], [0.384, 4.704, 9.883], [8.804, 0.418, 10.609], [3.27, 1.875, 15.683], [9.928, 3.448, 12.556], [3.985, 4.706, 6.195], [7.853, 2.27, 12.587], [1.29, 8.662, 16.254], [5.349, 4.508, 5.269], [6.988, 3.467, 7.103], [8.806, 2.841, 10.068], [3.646, 6.436, 13.963], [10.188, 5.199, 8.508], [9.614, 4.097, 7.469], [0.283, 7.97, 15.265], [8.946, 6.193, 8.792], [3.477, 3.138, 6.433], [0.654, 5.75, 12.273], [4.702, 2.614, 8.515], [4.628, 2.87, 15.556], [9.907, 10.268, 11.648], [4.459, 1.518, 9.842], [4.295, 1.884, 7.13], [7.317, 6.113, 12.153], [2.595, 9.152, 6.085], [4.532, 5.652, 7.445], [8.241, 4.316, 5.137], [0.747, 9.041, 8.003], [4.868, 2.269, 11.212], [3.638, 9.664, 9.931], [2.96, 0.732, 10.024], [2.022, 3.538, 13.132], [8.18, 1.117, 6.098], [0.695, 7.567, 5.726], [9.844, 1.242, 8.108], [0.072, 10.287, 5.904], [0.232, 5.026, 5.256], [2.814, 5.508, 10.882], [2.716, 5.594, 5.67], [6.854, 4.629, 5.951], [5.634, 1.477, 6.318], [7.288, 1.22, 8.509], [4.859, 2.97, 13.926], [9.772, 1.103, 6.456], [8.566, 3.337, 11.591], [5.046, 8.304, 6.898], [3.22, 8.6, 8.627], [8.951, 8.564, 9.189], [7.946, 7.275, 9.43], [6.85, 6.189, 6.461], [0.1, 8.56, 9.412], [0.929, 5.877, 7.684], [10.278, 2.436, 5.658], [7.994, 9.383, 13.764], [7.044, 1.832, 7.013], [8.454, 10.261, 18.293], [2.95, 3.15, 21.851], [5.308, 6.659, 19.724], [1.702, 6.642, 23.437], [5.805, 4.896, 23.861], [6.258, 10.217, 17.443], [2.983, 10.138, 19.721], [0.555, 4.893, 23.863], [1.702, 3.144, 23.437], [4.094, 1.415, 20.232], [8.2, 3.143, 21.851], [0.666, 1.562, 15.117], [8.467, 2.537, 15.768], [9.613, 8.392, 22.333], [6.952, 3.144, 23.438], [6.532, 9.351, 13.068], [3.184, 3.289, 19.739], [0.557, 8.393, 23.857], [4.364, 8.396, 22.333], [5.479, 10.146, 22.047], [4.492, 4.727, 20.249], [1.836, 6.707, 19.035], [9.365, 4.696, 20.205], [0.557, 1.394, 23.86], [8.199, 6.647, 21.85], [4.442, 4.284, 16.271], [6.733, 1.839, 19.198], [7.677, 1.568, 17.298], [2.998, 4.898, 23.809], [8.731, 6.63, 19.283], [0.228, 6.641, 22.047], [5.325, 8.051, 16.082], [4.551, 8.589, 20.222], [8.25, 6.787, 17.275], [7.086, 8.427, 16.915], [1.39, 0.838, 19.743], [0.23, 3.144, 22.047], [2.948, 10.144, 21.849], [6.82, 7.931, 19.049], [9.614, 4.892, 22.334], [0.619, 9.66, 17.409], [9.403, 8.432, 20.132], [1.605, 1.104, 16.89], [3.276, 0.095, 17.831], [8.249, 1.398, 23.809], [1.7, 10.143, 23.434], [10.274, 10.138, 19.22], [2.036, 2.747, 18.124], [9.527, 1.526, 20.247], [9.614, 1.395, 22.333], [5.806, 1.394, 23.862], [6.95, 6.645, 23.436], [7.569, 3.532, 19.904], [2.999, 8.394, 23.808], [0.072, 2.936, 19.147], [2.998, 1.396, 23.802], [2.264, 9.792, 15.545], [8.246, 4.896, 23.806], [4.364, 4.896, 22.334], [6.924, 5.386, 19.509], [8.249, 8.395, 23.809], [8.198, 10.146, 21.852], [9.38, 1.947, 14.173], [5.478, 3.145, 22.049], [2.949, 6.645, 21.85], [5.807, 8.397, 23.86], [8.655, 3.264, 18.288], [0.226, 10.143, 22.047], [4.221, 0.055, 13.765], [4.366, 1.394, 22.331], [6.952, 10.145, 23.438], [5.478, 6.646, 22.046], [4.497, 10.349, 16.045], [2.128, 7.469, 17.044], [0.093, 4.708, 14.678], [3.876, 6.434, 18.448], [1.644, 8.583, 19.698], [7.706, 4.67, 11.491], [4.657, 8.148, 12.939], [8.051, 8.504, 15.149], [1.655, 4.595, 19.76], [0.768, 7.214, 10.026], [3.868, 6.35, 16.086], [5.798, 1.901, 16.216], [9.35, 6.431, 15.24], [3.978, 4.733, 12.516], [2.265, 1.278, 13.618], [8.109, 0.401, 14.356], [9.152, 9.197, 12.635], [5.905, 1.199, 12.854], [10.303, 1.504, 17.762], [6.721, 10.121, 19.761]]}, "structure_after_r2SCAN": {"cell_angstrom": [10.5, 10.5, 29.0], "elements": "Si O Si O Si O Si Si O O O Si O Si O O O Si O O O O Si O Si O O O O Si O O O O O O Si Si Si Si Si O O O O O Si O O O O O O O O O Si O O O Si Si O O O Si O Si O O Si Si O O Hf Hf O O Hf O Hf O O O O Hf Hf O Hf O Hf O O Hf O O O O O Hf O Hf O O O O Hf O O O O Hf O O Hf O O Hf Hf O O Hf O Hf Hf O Hf O O O Hf O O O Hf O O O O O O Hf Hf O Y O O O O O Tb O O O Tb O Tb Y Tb O O Tb O Tb", "tags": "01010000111111011111110110011001001011101000011110000010000101001101001012122112212112211222111221112121111122121111221112221212122122122212122211111111111111111111", "positions_angstrom": [[3.743, 9.258, 7.234], [5.023, 10.568, 9.938], [0.996, 9.025, 6.393], [3.38, 8.835, 11.25], [5.669, 6.847, 7.4], [3.729, 0.395, 7.448], [1.188, 6.043, 6.073], [9.689, 3.949, 5.842], [-0.064, 0.929, 12.457], [-0.575, 6.555, 17.88], [7.811, 7.203, 11.006], [8.708, 1.407, 9.28], [0.292, 9.572, 10.643], [1.242, 5.887, 10.627], [6.398, 7.084, 8.825], [8.033, 6.1, 13.451], [5.663, 6.284, 12.19], [0.656, 4.611, 13.125], [0.359, 4.697, 9.877], [8.635, 0.375, 10.511], [3.002, 1.935, 15.366], [9.763, 3.7, 12.622], [3.985, 4.706, 6.195], [7.763, 2.252, 12.397], [0.778, 8.872, 15.791], [5.349, 4.508, 5.269], [6.988, 3.467, 7.103], [8.897, 2.84, 10.045], [3.327, 6.307, 13.496], [10.188, 5.199, 8.508], [9.614, 4.097, 7.469], [-0.243, 8.175, 14.826], [8.946, 6.193, 8.792], [3.477, 3.138, 6.433], [0.643, 5.891, 12.146], [4.702, 2.614, 8.515], [4.362, 2.903, 15.283], [9.698, 10.287, 11.589], [4.264, 1.572, 9.806], [4.295, 1.884, 7.13], [7.269, 6.084, 12.061], [2.595, 9.152, 6.085], [4.532, 5.652, 7.445], [8.241, 4.316, 5.137], [0.747, 9.041, 8.003], [4.494, 2.451, 11.133], [3.529, 9.685, 9.936], [2.792, 0.737, 9.901], [1.924, 3.626, 12.845], [8.18, 1.117, 6.098], [0.695, 7.567, 5.726], [9.844, 1.242, 8.108], [0.072, 10.287, 5.904], [0.232, 5.026, 5.256], [2.788, 5.567, 10.602], [2.716, 5.594, 5.67], [6.854, 4.629, 5.951], [5.634, 1.477, 6.318], [7.288, 1.22, 8.509], [4.687, 3.103, 13.694], [9.772, 1.103, 6.456], [8.515, 3.405, 11.508], [5.046, 8.304, 6.898], [3.22, 8.6, 8.627], [8.893, 8.581, 9.096], [7.941, 7.278, 9.403], [6.85, 6.189, 6.461], [0.026, 8.581, 9.374], [0.929, 5.877, 7.684], [10.278, 2.436, 5.658], [7.782, 9.549, 13.853], [7.044, 1.832, 7.013], [7.938, 10.502, 17.852], [2.344, 3.288, 21.353], [4.695, 6.737, 19.252], [1.095, 6.78, 22.939], [5.198, 5.035, 23.363], [5.64, 9.861, 17.001], [2.426, 10.232, 19.249], [-0.052, 5.031, 23.366], [1.095, 3.283, 22.939], [3.52, 1.554, 19.74], [7.593, 3.282, 21.353], [0.482, 1.923, 14.792], [8.163, 2.997, 15.292], [9.007, 8.531, 21.835], [6.345, 3.283, 22.94], [6.316, 9.656, 13.174], [2.628, 3.416, 19.247], [-0.049, 8.531, 23.36], [3.757, 8.535, 21.835], [4.872, 10.284, 21.55], [3.869, 4.86, 19.777], [1.237, 6.862, 18.529], [8.813, 4.831, 19.724], [-0.05, 1.533, 23.362], [7.592, 6.786, 21.353], [4.103, 4.273, 16.073], [6.244, 1.948, 18.571], [7.48, 1.775, 16.726], [2.391, 5.036, 23.311], [8.116, 6.686, 18.836], [-0.379, 6.779, 21.55], [4.605, 7.888, 15.395], [3.946, 8.69, 19.726], [7.546, 6.557, 16.896], [6.294, 8.098, 16.405], [0.852, 0.984, 19.138], [-0.377, 3.283, 21.549], [2.342, 10.282, 21.352], [6.266, 7.907, 18.603], [9.008, 5.031, 21.836], [0.104, 9.862, 16.942], [8.814, 8.548, 19.627], [1.196, 1.26, 16.533], [2.818, 0.169, 17.4], [7.642, 1.536, 23.311], [1.094, 10.281, 22.936], [9.696, 10.273, 18.742], [1.519, 2.96, 17.627], [8.985, 1.732, 19.745], [9.008, 1.534, 21.835], [5.2, 1.533, 23.365], [6.344, 6.784, 22.938], [7.018, 3.58, 19.386], [2.392, 8.533, 23.31], [-0.466, 3.14, 18.65], [2.392, 1.535, 23.304], [1.778, 9.972, 15.09], [7.639, 5.034, 23.308], [3.757, 5.034, 21.836], [6.304, 5.414, 19.134], [7.643, 8.534, 23.311], [7.592, 10.285, 21.354], [9.175, 2.045, 13.979], [4.871, 3.284, 21.551], [2.342, 6.784, 21.353], [5.2, 8.536, 23.362], [8.166, 3.487, 17.784], [-0.381, 10.282, 21.549], [3.915, 0.196, 13.426], [3.76, 1.533, 21.834], [6.346, 10.283, 22.94], [4.871, 6.785, 21.548], [4.032, 10.355, 15.611], [1.556, 7.648, 16.593], [0.503, 5.112, 14.656], [3.275, 6.529, 17.952], [1.045, 8.715, 19.227], [7.532, 4.646, 11.303], [4.507, 8.089, 12.891], [7.627, 8.404, 14.999], [1.059, 4.735, 19.265], [0.712, 7.241, 9.923], [2.978, 6.108, 15.538], [5.552, 1.854, 15.791], [9.158, 6.39, 15.224], [3.961, 4.697, 12.13], [2.033, 1.393, 13.243], [8.093, 0.452, 14.687], [8.877, 9.383, 12.665], [5.645, 1.311, 12.663], [9.762, 1.722, 17.218], [6.158, 10.213, 19.126]]}, "notes_on_the_results": {"known_limit": "Where our DFT code holds a lanthanide's 4f shell in the core, it uses pslibrary's PAW files with an added f projector. That projector was set by agreement with VASP, so a repeat in VASP isn't wholly independent. "}, "run_times": ["melt and quench of 2 cells with the learned potential PET-MAD, 64 runs (164 atoms): 2,499 to 4,549 s each on 4 vCPUs (AMD EPYC, Intel Xeon).", "r²SCAN relaxation in our DFT code, 127 runs (164 atoms): 147 to 1,082 s each on 16 vCPUs (AMD EPYC, Intel Xeon).", "HSE06 single point in our DFT code, 4 runs (164 atoms): 562 to 1,181 s each on 16 vCPUs (AMD EPYC, Intel Xeon)."]}